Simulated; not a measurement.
{"formula": "MgHfAuIn", "space_group": "P4mm", "property": "orbital make-up of the electronic states", "method": {"name": "r²SCAN, with Löwdin's projections of the states", "program": "our DFT code", "known_error": "In our tests on 61 crystals, our DFT code and VASP agreed within 0.05 eV on a centre and 1 point on a share nine times in ten, but another choice of orbitals often changes a share by 10 to 60% of itself, and typically moves a centre by 0.1 eV, or by 0.3 for an early metal's d and 0.7 for a metal's p."}, "notes": ["Our DFT code projects the states on free atoms' orbitals, made orthogonal by Löwdin's method, and our own script averages over energy, so counts and shares are approximate.", "A shell's centre is the mean energy of the middle 80% of its filled states, over all its element's atoms, and its marks are the means around their 10% and 90% points. Its count includes its share of the bonds, so a formally empty shell has one too.", "Energies are from the Fermi level, and states are counted down to −12 eV, or −17 for Hf 5d, In 5s and In 5p. A shell may have gaps between its marks, so its centre is a mean and needn't be a level. Weight in a distant band can pull a mark far out, and the centre too.", "Densities of states are of both spins, and are converged to about 5%, except beside narrow peaks and in dips. Those at the Fermi level are averaged over about 0.1 eV, so beside a steep edge they take in its tail.", "The rest of the states lies in shells that aren't named, such as most elements' outer s, or in no orbital, as between the atoms. Most metals' empty p shells aren't projected on, so their neighbours' counts and shares take in part of that weight.", "These states are calculated without spin–orbit coupling, which would split Au 5d, Hf 5d and In 5p."], "structure": {"cell": {"a": 3.228, "c": 7.696}, "sites": [["Mg", "1a", 0, 0, 0], ["Hf", "1a", 0, 0, 0.448], ["Au", "1b", 0.5, 0.5, 0.2118], ["In", "1b", 0.5, 0.5, 0.7198]], "relaxed_in": "r²SCAN", "starting_structure": "a calculated one from the Alexandria database"}, "values": {"filled_shells": {"Hf 5d": {"electrons_per_atom": 3.2, "centre_eV": -2.22, "lower_mark_eV": -6.0, "upper_mark_eV": -0.3}, "Au 5d": {"electrons_per_atom": 9.6, "centre_eV": -5.35, "lower_mark_eV": -6.2, "upper_mark_eV": -4.0}, "In 5s": {"electrons_per_atom": 1.2, "centre_eV": -6.0, "lower_mark_eV": -8.7, "upper_mark_eV": -2.1}, "In 5p": {"electrons_per_atom": 2.6, "centre_eV": -3.08, "lower_mark_eV": -7.0, "upper_mark_eV": -0.8}}, "states_at_the_fermi_level_per_eV_per_atom": 0.47, "mean_states_per_eV_per_atom_in_ranges_from_the_fermi_level": {"−1.5 to 0 eV": 0.5, "−0.3 to 0 eV": 0.54, "0 to 0.3 eV": 0.42, "0 to 1.5 eV": 0.41}, "shares_at_the_fermi_level_percent": {"Hf 5d": 56, "In 5p": 14, "Au 5d": 6, "In 5s": 5, "the rest": 20}, "states_at_the_fermi_level_per_eV_per_atom_of_its_element": {"Hf 5d": 1.05, "Au 5d": 0.11, "In 5s": 0.091, "In 5p": 0.25}}, "ground_state": {"method": "r²SCAN", "program": "our DFT code", "energy_above_hull_meV_per_atom": 66, "magnetic_order": "none"}, "notes_on_the_results": {"notes": ["Within 1.5 eV of the Fermi level the density of states, per eV and atom and averaged over about 0.1 eV, is highest (0.75) at the upper end of that range. Within 1.5 eV of the Fermi level it is lowest (0.28) at +1.10 eV."]}, "run_times": {"this_property": ["Our DFT code, r²SCAN single point with density of states (4 atoms, 605 k-points, 3,600-point k-mesh for the density of states): 35 s on 4 vCPUs (AMD EPYC)."]}}